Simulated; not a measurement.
{"formula": "CaIrBi2", "space_group": "P4/nmm", "property": "Mössbauer parameters", "of": {"nucleus": "193Ir"}, "method": {"name": "r²SCAN+rVV10", "program": "dft", "known_error": "These runs use's own PAW data, which differ from the ground state's."}, "notes": ["Spin–orbit coupling is left out, which can move the gradients at and beside Ir and Bi. In our tests it moved some heavy elements' by next to nothing, and Bi's in Bi₂Se₃ by over half."], "structure": {"origin_choice": 2, "cell": {"a": 4.496, "c": 9.801}, "sites": [["Ca", "2c", 0.25, 0.25, 0.2359], ["Ir", "2a", 0.75, 0.25, 0], ["Bi", "2b", 0.75, 0.25, 0.5], ["Bi", "2c", 0.25, 0.25, 0.8373]], "relaxed_in": "r²SCAN+rVV10", "starting_structure": "a calculated one from the Alexandria database"}, "values": {"sites": {"Ir": {"isomer_shift_mm_per_s": -0.9, "quadrupole_splitting_mm_per_s": -0.98, "Vzz_1e21_V_per_m2": -6.34, "asymmetry": 0, "Vzz_axis": "along c"}}}, "ground_state": {"method": "r²SCAN+rVV10", "program": "dft", "energy_above_hull_meV_per_atom": 92, "magnetic_order": "none"}, "notes_on_the_results": {"notes": ["The parameters are for atoms at rest. Velocities are for the γ ray of 73 keV. The splitting has the sign of eQVzz, for the ground level's tabulated quadrupole moment Q of +751 mb (Stone, IAEA, INDC(NDS)-0833, 2021).", "By Löwdin's projections in the DFT code, Ir's d orbitals hold 8.21 electrons, and dxy + dx²−y² − (dxz + dyz)/2 − dz² is −0.16, with z along the axis of Vzz. These counts move charge from anions to cations, so they compare only between sites with like neighbours, and to about 0.03 electron. A positive imbalance makes Vzz more positive, but uneven p orbitals, which aren't counted, often outweigh it.", "The isomer shift is against Ir metal, from the density at the nucleus by a straight line that is fitted to the measured shifts of 7 sites. So few sites make the known error itself unsure, and five of them are complex ions, which we calculated in salts of our own choice."]}, "run_times": {"this_property": ["r²SCAN+rVV10 single point with electric field gradients (8 atoms, 1,944 k-points): 69 s on 4 vCPUs (Intel Xeon).", "r²SCAN+rVV10 single point with electric field gradients on a coarser k-mesh as a check (8 atoms, 968 k-points): 44 s on 4 vCPUs (Intel Xeon).", "r²SCAN+rVV10 single point (8 atoms, 432 k-points): 35 s on 4 vCPUs (Intel Xeon).", "Together these used 9.9 vCPU-minutes."]}}